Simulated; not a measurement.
{"formula": "CdFe2O4", "space_group": "Fd-3m", "property": "relaxed structure and ground state", "method": {"name": "HSEsol", "program": "dft", "in_general": "The crystal is relaxed with density functional theory in a plane-wave PAW code, using HSEsol, a hybrid of PBEsol with a quarter of exact exchange at short range, with spin. DFT starts from a learned potential's guess (PET-MAD or PET-OMat) where that lies near the starting structure, and from the starting structure too where the guess goes far. A few collinear magnetic orders are tried wherever a moment survives, and the relaxation keeps the starting symmetry unless such an order lowers it. All this is at 0 K, for perfectly ordered crystals, without zero-point energy, spin–orbit coupling, a Hubbard U or long-range dispersion forces. Here r²SCAN relaxes each crystal first and searches its magnetic orders. HSEsol then relaxes it again on a coarser k-mesh, and its energy is corrected to the usual mesh by the change that r²SCAN shows between the two. In HSE06, where we tested it, that leaves an error of about 2 meV per atom in an insulator, and up to 20 in a metal. Where both functionals give a crystal no moments and a gap of over 0.15 eV, and r²SCAN shows that the coarser mesh displaces its structure, that is corrected in the same way.", "caveats": ["HSEsol keeps HSE06's screening length, which HSE06's authors chose partly by its agreement with 13 solids' measured band gaps, and this crystal may have been among them."]}, "structure": {"origin_choice": 2, "cell": {"a": 8.635}, "sites": [["Cd", "8a", 0.125, 0.125, 0.125], ["Fe", "16d", 0.5, 0.5, 0.5], ["O", "32e", 0.2673, 0.2673, 0.2673]], "relaxed_in": "HSEsol", "starting_structure": "a calculated one from the Materials Project", "before_relaxation": {"space_group": "Fd-3m", "origin_choice": 2, "cell": {"a": 8.736}, "sites": [["Cd", "8a", 0.125, 0.125, 0.125], ["Fe", "16d", 0.5, 0.5, 0.5], ["O", "32e", 0.2672, 0.2672, 0.2672]]}}, "values": {"volume_Å3_per_atom": 11.5, "density_g_per_cm3": 5.94, "formation_energy_eV_per_atom": -1.585, "band_gap_eV": 3.3, "least_direct_gap_eV": 3.36, "magnetic_order": "antiferromagnetic", "net_spin_moment_μB_per_formula_unit": 0.0, "largest_atomic_spin_moment_μB": 4.03}, "notes_on_the_results": {"notes": ["Relaxed CdFe₂O₄: space group Fd-3m, 14 atoms in the primitive cell, 11.50 Å³ per atom, 5.94 g/cm³", "Neighbours: Cd has 4 O at 2.13 Å [CdO₄ tetrahedron]. Fe has 6 O at 2.02 Å [FeO₆ octahedron, angles 81 to 99°]. O has 3 Fe at 2.02 Å and 1 Cd at 2.13 Å. The shortest Fe–Fe distance is 3.05 Å, Cd–Fe 3.58 Å and Cd–Cd 3.74 Å.", "Formation energy: −1.585 eV per atom, from hcp Cd (space group P6_3/mmc), ferromagnetic bcc Fe (space group Im-3m) and O₂ molecules.", "Magnetism: antiferromagnetic, with no net moment. Spins are opposed in 2/3 of the Fe–Fe pairs at 3.05 Å. The spins form (210) layers 1.0 Å apart, two up and two down. The moments within atomic spheres, whose radii are about 0.4 of each atom's shortest bond and so grow with it, are Fe ±4.03, O ±0.09 μB. r²SCAN searched the magnetic orders from six collinear starts, and its best with opposed spins was then relaxed in HSEsol, as were parallel spins. In HSEsol it lies 13.1 meV per Fe below them. In r²SCAN itself, the best order with opposed spins lies 56 meV per Fe below parallel spins.", "This order strains the crystal by up to 0.5%, which is averaged out in the structure above.", "r²SCAN had relaxed the crystal to 11.80 Å³ per atom.", "Band gap (HSEsol): 3.30 eV, indirect. The least direct gap is 3.36 eV. That is in the zone of the magnetic cell, which is twice as large as the crystal's primitive cell and folds its bands. On this structure r²SCAN's gap is 1.43 eV, and its least direct gap is 1.50 eV."]}, "run_times": {"this_calculation": ["r²SCAN single point, 12 runs: from 6 s (14 atoms, 4×4×4 k-mesh, light settings) to 25 s (28 atoms, 32 k-points, spin-polarised) on 4 vCPUs, summing to 2.7 min.", "r²SCAN single point, 2 runs (28 atoms, 108 k-points, spin-polarised): 18 to 25 s each on 16 vCPUs.", "r²SCAN relaxation, 2 runs (spin-polarised, 5 steps): 5 s (14 atoms, 5×5×5 k-mesh) and 15 s (28 atoms, 36 k-points) on 16 vCPUs.", "HSEsol single point, 2 runs (28 atoms, 32 k-points, spin-polarised): 3.6 to 6.3 min each on 32 vCPUs (AMD EPYC).", "HSEsol single point, 2 runs (14 atoms, 4×4×4 k-mesh, spin-polarised): 68 s to 1.9 min each on 16 vCPUs.", "PBEsol+U single point, 2 runs (spin-polarised): 5 s (14 atoms, 16 k-points) and 8 s (28 atoms, 8 k-points) on 4 vCPUs (AMD EPYC).", "HSEsol relaxation (28 atoms, 32 k-points, spin-polarised, 5 steps): 6.3 min on 32 vCPUs (AMD EPYC).", "HSEsol relaxation (14 atoms, 4×4×4 k-mesh, spin-polarised, 4 steps): 2.7 min on 16 vCPUs (Intel Xeon).", "r²SCAN single point with band energies, 3 runs (28 atoms, 108 k-points, spin-polarised): from 23 s (bands at 30 k-points) to 47 s (bands at 43 k-points) on 16 vCPUs, summing to 98 s.", "HSEsol single point with band energies (28 atoms, 32 k-points, bands at 2 k-points, spin-polarised): 7.1 min on 16 vCPUs (Intel Xeon).", "Together these used 13 vCPU-hours."]}}